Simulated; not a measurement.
{"formula": "TlNbOI4", "space_group": "C2", "property": "effective masses", "method": {"name": "r²SCAN+rVV10 without spin–orbit coupling or phonons, as the bare bands' conductivity masses, averaged over each edge's carriers at 300 K", "program": "The DFT code and BoltzTraP2 26.3.1", "known_error": "Without spin–orbit coupling, masses in compounds of Tl, Pb, Bi, Po or At can be far off, and in our tests on two lead chalcogenides were about four times the measured ones or more."}, "notes": ["The layers lie in the bc plane.", "A carrier's mass is the harmonic mean over directions.", "The distance to the next band is the least at one k-point, among the states within 0.1 eV of the edge.", "Spin–orbit coupling on its heavy atoms can change the masses markedly.", "Values are capped at 50 mₑ. A heavier mass is only rough, and the interpolation's noise can make it far too light.", "Coordinates of k are in the reciprocal axes of the conventional cell.", "The remaining notes are on the crystal's structure and ground state.", "With spin–orbit coupling a gap in r²SCAN+rVV10 is usually too narrow, so it needn't be nearer the real one than the gap without."], "caution": "The crystal's structure or ground state is in some doubt; see the notes after the results.", "structure": {"cell": {"a": 14.389, "b": 4.022, "c": 8.156, "beta": 106.8}, "sites": [["Tl", "2a", 0, 0, 0], ["Nb", "2b", 0, 0.561, 0.5], ["O", "2b", 0, 0.0017, 0.5], ["I", "4c", 0.1414, 0.4936, 0.3314], ["I", "4c", 0.1445, 0.4945, 0.8114]], "relaxed_in": "r²SCAN+rVV10", "starting_structure": "a calculated one, made by putting other elements into a structure from the Materials Project or the Crystallography Open Database and relaxing it with the learned potential PET-OMat"}, "values": {"electron_mass_mₑ": 0.73, "electron_masses_by_direction_mₑ": {"along c": 0.3, "along b": 1.4, "normal to the bc plane": "over 50"}, "electron_mass_within_layers_mₑ": 0.49, "electron_density_of_states_mass_mₑ": 2.4, "effective_density_of_conduction_states_at_300_K_per_cm3": 9.2e+19, "conduction_bottom_at": "near k = (0, 0.52, 0)", "distance_to_the_next_conduction_band_eV": 2.12, "hole_mass_mₑ": 0.64, "hole_masses_by_direction_mₑ": {"along c": 0.31, "normal to the bc plane": 0.94, "along b": 2.9}, "hole_mass_within_layers_mₑ": 0.55, "hole_density_of_states_mass_mₑ": 0.95, "effective_density_of_valence_states_at_300_K_per_cm3": 2.3e+19, "valence_top_at": "zone-boundary point k = (0, 0, 0.5)", "distance_to_the_next_valence_band_eV": 0.19}, "ground_state": {"method": "r²SCAN+rVV10", "program": "dft", "energy_above_hull_meV_per_atom": 0, "magnetic_order": "none"}, "notes_on_the_results": {"notes": ["Electrons, whose edge lies at a point near k = (0, 0.52, 0): 0.30 mₑ along c, 1.40 along b and 54 normal to the bc plane, with a harmonic mean of 0.73. Within the layers the mass runs from 0.30 mₑ along c to 1.40 along b, with a harmonic mean of 0.49. Their density-of-states mass, with all bands and valleys, is 2.38 mₑ. At the edge's own wavevector, the next band lies 2.54 eV higher. Among the states within 0.1 eV of the edge, that vertical distance falls to about 2.12 eV.", "The remaining notes are on the crystal's structure and ground state.", "At its size, the gap in r²SCAN+rVV10 is typically 20 to 40% too narrow, by our tests, and can be under half the real one."]}, "run_times": {"this_property": ["r²SCAN+rVV10 single point with band energies, 6 runs (7 atoms, 108 k-points): from 8 s (bands at 88 k-points) to 22 s (bands at 284 k-points) on 16 vCPUs, summing to 71 s.", "BoltzTraP2, band interpolation and Boltzmann transport (7 atoms, 4 bands, 653 irreducible k-points): 33 s on 4 vCPUs (AMD EPYC).", "Together these used 21 vCPU-minutes."]}}